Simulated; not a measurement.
{"formula": "Fe6AlGe", "space_group": "Cmmm", "property": "Bader charges", "method": {"name": "r²SCAN, with Bader's analysis of the density", "program": "our DFT code", "known_error": "In our tests on over 100 crystals, our DFT code's and VASP's mean charges of an element differed by 0.01 e in the median, and by about 0.3 e at most, in perchlorates, where our DFT code's match a calculation with all the electrons."}, "notes": ["Sites are numbered by element in the order of the structure's list, and are given only where an element's atoms differ by 0.05 e or more.", "A Bader charge is not an oxidation state: in a salt it's usually smaller, and in an alloy it also counts how the atoms share the space.", "Our own script averages the atoms' charges, and gives any maximum of the density on a bond between two like atoms of a non-metal or metalloid to those atoms.", "Electrons between the atoms, as in an electride, count as an atom's unless the density has a maximum there.", "The remaining notes are on the crystal's structure and ground state.", "r²SCAN puts the magnetic metals Cr, Fe and Co too low in energy beside many of their compounds, so one that has been made can seem unstable, most of all where that element is among its competing phases.", "r²SCAN can give a metal moments that are too large, or that the real one lacks, and can choose the wrong order."], "structure": {"cell": {"a": 7.307, "b": 10.319, "c": 10.313}, "sites": [["Fe", "2a", 0, 0, 0], ["Fe", "2b", 0.5, 0, 0], ["Fe", "2c", 0.5, 0, 0.5], ["Fe", "2d", 0, 0, 0.5], ["Fe", "8n", 0, 0.2492, 0.2499], ["Fe", "16r", 0.2495, 0.3746, 0.1249], ["Fe", "16r", 0.25, 0.3755, 0.3748], ["Al", "4i", 0, 0.2484, 0], ["Al", "4k", 0, 0, 0.2485], ["Ge", "4j", 0, 0.2489, 0.5], ["Ge", "4l", 0, 0.5, 0.2489]], "relaxed_in": "r²SCAN", "starting_structure": "a calculated one from the Alexandria database"}, "values": {"mean_charges_e": {"Fe": -0.15, "Al": 1.37, "Ge": -0.45}, "charges_of_unlike_sites_e": {"Fe1": -0.46, "Fe2": -0.15, "Fe3": 0.14, "Fe4": -0.11, "Fe5": -0.17, "Fe6": -0.29, "Fe7": -0.01}, "mean_basin_volumes_Å3": {"Fe": 12.5, "Al": 7.6, "Ge": 14.9}}, "ground_state": {"method": "r²SCAN", "program": "our DFT code", "energy_above_hull_meV_per_atom": 6, "magnetic_order": "ferromagnetic"}, "run_times": {"this_property": ["Our DFT code, r²SCAN single point with Bader charges (32 atoms, 256 k-points, spin-polarised): 6.6 min on 16 vCPUs (Intel Xeon)."]}}